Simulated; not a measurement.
{"formula": "Dy2O3", "space_group": "Ia-3", "property": "point defect", "of": {"defect": "In on Dy's site", "site": ["Dy", "8a", 0, 0, 0]}, "method": {"name": "DD-RSH-CAM supercell at one k-point, with the atoms relaxed from where r²SCAN left them after a search in PBEsol, and corrected for its size, with r²SCAN's changes of energy in a larger supercell of 160 atoms", "program": "VASP 6.6.1, with our DFT code for the band gap and the permittivities, and pydefect 0.10.1 for the correction", "known_error": "This sort of defect wasn't checked systematically, but donors' levels deeper than 0.1 eV were 0.4 eV from measured ones on average, and anion vacancies' 0.2 eV; those tests had no larger supercell and no relaxation in the hybrid. This method failed a later check on impurities of many sorts, though it would have passed without the cases in Ge. It missed 6 of 24 measured levels, and we allowed at most a fifth. With each missed one put at a band edge, it was off by 19% of the gap on average, and a guess of mid-gap by 28%. That leaves out 82 more, which it hadn't settled or hadn't been run for. Of the 17 in hosts other than Ge it missed 3, and was off by 14%, against that guess's 25%."}, "notes": ["An electron that might trap itself beside it wasn't sought. This In has no valence electron left to give once the defect's charge is 0, so at +2 the further holes are on the host's atoms. Only the nearest neighbours are listed, so longer bonds may be left out. An element's sites are numbered in the order in which the structure lists them.", "In our tests on nine oxides of Zn, Cd or main-group metals, DD-RSH-CAM's gap was always wider than the measured one, by 0.7 eV on average. So this gap may be too wide, and levels may lie nearer one edge or both than is given.", "The remaining notes are on the crystal's structure and ground state.", "Dy is calculated as trivalent, with its 4f electrons held in the core, so their moment and levels are left out. Its PAW file is pslibrary's, regenerated with an added f projector that was set by agreement with VASP.", "The gap in r²SCAN is usually too narrow, but the 4f levels that are left out, above all Pr's and Tb's, can really lie inside a wide gap, and make the real one narrower still."], "caution": "Some of these results are doubtful; see the notes after them.", "structure": {"cell": {"a": 10.598}, "sites": [["Dy", "8a", 0, 0, 0], ["Dy", "24d", 0.2825, 0, 0.25], ["O", "48e", 0.0986, 0.141, 0.6295]], "relaxed_in": "r²SCAN", "starting_structure": "a calculated one from the Materials Project"}, "values": {"host_band_gap_eV": 6.91, "stable_charges": null, "transition_levels": [{"charges": "+2/+1", "above_valence_band_eV": null, "below_conduction_band_eV": null}, {"charges": "+1/0", "above_valence_band_eV": null, "below_conduction_band_eV": null}, {"charges": "0/-2", "above_valence_band_eV": 5.74, "below_conduction_band_eV": 1.17}]}, "ground_state": {"method": "r²SCAN", "program": "our DFT code", "energy_above_hull_meV_per_atom": 0, "magnetic_order_without_4f_moments": "none"}, "notes_on_the_results": {"notes": ["Charges from +2 to −2 were calculated, in a supercell of 80 atoms whose images lie 10.6 Å apart. There, at one mean-value k-point, away from Γ, VASP relaxed 45 defect structures with PBEsol, and then, with r²SCAN, the best at each charge that the defect held. A relaxation stops, often at its first step in the second functional, once it is predicted to gain under 4 meV more in the first or 8 meV in the second, and that gain is counted. One that runs out of steps may have up to 50 meV left. The size correction (after Kumagai and Oba) uses a static permittivity of 12.8. Each of two sites of Dy had its own search through the charges. The numbers here are for the site Dy1, on which the defect costs least in r²SCAN, to within 0.1 eV, in mid-gap.", "VASP then relaxed the perfect cell and five of the defect's structures in DD-RSH-CAM, on the same lattice. The perfect cell's atoms moved by up to 0.02 Å, which gained 0.08 eV, and the defect's structures were given the same moves beforehand. The valence-band top is the perfect cell's highest level, moved by r²SCAN's step from its k-point to the true top. The gap of 6.91 eV is DD-RSH-CAM's by our DFT code on r²SCAN's structure, plus the 0.02 eV by which relaxing widened it at the cell's k-point. The 4f electrons of Dy are held in the core, so any band edge, level or trapping that they would bring is left out. DD-RSH-CAM's share of exact exchange falls from 100% at short range to 26% at long range, which is the inverse of the crystal's electronic permittivity, and is half way between at 0.4 Å.", "The study in r²SCAN has these doubts. A hole traps itself beside it by 0.58 eV, and in the perfect crystal by 0.48 eV, so the defect hardly binds it, and the energy and levels at a charge of +1 aren't counted. The hybrid started only from its structures, so a level beside a charge of +1 isn't settled here either.", "With r²SCAN, VASP also relaxed the states that are stable or nearly so in a larger supercell, of 160 atoms whose images lie 15.0 Å apart, and corrected them likewise. That changed their energies by −0.01 eV at +1, 0.00 eV at 0, −0.02 eV at −1 and −0.08 eV at −2. DD-RSH-CAM wasn't run in that cell, and its energies at those charges are given the same changes.", "As the Fermi level rises through the gap, the defect's charge seems to go from +2 to +1, then 0, then −2. (+2/+1) isn't settled, and came out 1.23 eV above the valence-band top and 5.68 eV below the conduction-band bottom. (+1/0) isn't settled, and came out 1.55 eV above the valence-band top and 5.36 eV below the conduction-band bottom. (0/−2) lies 5.74 eV above the valence-band top and 1.17 eV below the conduction-band bottom. It takes more than one electron at once (negative U), and there the charge −1 lies 0.39 eV higher.", "Counting from the valence-band top, the study from r²SCAN's energies, in HSE06's gap of 5.5 eV, has (+1/0) at 0.58 eV; (0/−2) at 4.74 eV. That puts (+1/0) 4.91 eV and (0/−2) 0.74 eV below HSE06's conduction-band bottom. That study's energy at a charge of +1 isn't plain r²SCAN's, whose self-interaction tends to spread a carrier. The trapped hole's energy is taken from its orbital, as calculated in the same structure without that carrier. Not all of that study's levels are settled.", "At a charge of 0, it has 6 O at 2.23 Å, where Dy had 6 O at 2.28 Å. At a charge of +1, with one unpaired electron and 81% of the atoms' spin on one O, it has 6 O at 2.15 to 2.33 Å, where Dy had 6 O at 2.28 Å. At a charge of −2, it has 6 O at 2.63 Å, where Dy had 6 O at 2.28 Å, and lies 0.3 Å off the site. At a charge of +2, it has 6 O at 2.10 to 2.22 Å, where Dy had 6 O at 2.28 Å, and lies 0.3 Å off the site, and one O atom has moved 0.8 Å off its site, and two O have formed a bond of 1.52 Å.", "The defect's own relaxation in DD-RSH-CAM gained 0.14 eV at +2, 0.09 eV at +1, 0.01 eV at 0, 0.03 eV at −1 and 0.04 eV at −2. With self-interaction taken out, the study in r²SCAN traps a hole 0.58 eV from the valence-band top, at a charge of +1. Methods can differ by half an eV or more on such a carrier, even on one structure.", "The following capture's numbers are only for information, and aren't settled, since one of its two states isn't counted as stable. At a charge of −2 the defect can capture a hole from the valence-band top, which frees 5.34 eV. The atoms then move, by 4.8 amu^½ Å in mass-weighted distance, and give 1.55 eV to phonons, so the emission peaks at 3.79 eV. Of that relaxation, 0.35 eV is the correction for the cell's size, mostly for the ions' polarisation beyond it. The motion and its forces are only those within the cell. By the forces that set off that motion, the phonons' mean energy is 43 meV, and so the Huang–Rhys factor is 36. That makes the band 0.61 eV wide at half its height in the cold, and 0.74 eV at 300 K. The two states' parabolas cross 2.3 eV up, which is the classical barrier to capture without light. Any error in DD-RSH-CAM's gap passes into these energies. This capture is at the level (−1/−2), 5.34 eV above the valence-band top and 1.57 eV below the conduction-band bottom. That isn't among the levels above, since the state at a charge of −1 misses being stable by 0.39 eV where it comes nearest. In that state, with one unpaired electron and 51% of the atoms' spin on one In, it has 6 O at 2.41 Å, where Dy had 6 O at 2.28 Å.", "The levels on the other site are only for information, and are from r²SCAN's energies in the first supercell, counted from HSE06's valence-band top. On Dy2 it costs 0.10 eV more in mid-gap, and has (+2/+1) unsettled at 0.10 eV; (+1/0) at 0.72 eV; (0/−2) at 4.92 eV.", "This defect has no settled list of stable charges in HSE06 or DD-RSH-CAM, so the functionals aren't compared on those, or on whether it has donor or acceptor levels. The one level that can be compared is (0/−2): r²SCAN and DD-RSH-CAM put it 86% and 83% of the way up their gaps, and differ by 3% of the gap. Levels that aren't settled in HSE06 or DD-RSH-CAM are left out of this comparison, and the functionals may differ more on those. These results aren't independent: each hybrid starts from r²SCAN's structures and spins and tries no other charge, and r²SCAN takes HSE06's band edges.", "The remaining notes are on the crystal's structure and ground state.", "Only estimates put some other structures of this formula higher, so one may still be lower. They rest partly on a stored DFT result in VASP's r²SCAN+rVV10, shifted by a fit to the scale of our DFT code's r²SCAN, and partly on a structure that a learned potential relaxed, and DFT didn't."]}, "run_times": {"this_property": ["Our DFT code, r²SCAN DFPT permittivity and Born charges with their ground state (40 atoms, 3×3×3 k-mesh): 87 s on 16 vCPUs (AMD EPYC).", "Our DFT code, RPA@r²SCAN dielectric matrix at one q-point with its ground state (40 atoms, 1 k-point, 2,483 empty bands, 100 eV screening cutoff): 50 s on 16 vCPUs (AMD EPYC).", "Our DFT code, DD-RSH-CAM single point (40 atoms, 2×2×2 k-mesh): 90 s on 16 vCPUs (AMD EPYC).", "Our DFT code, DD-RSH-CAM's screened stand-in single point with band energies (40 atoms, 2×2×2 k-mesh, bands at 2 k-points): 3.1 min on 16 vCPUs (AMD EPYC).", "Our DFT code, r²SCAN single point (40 atoms, 3×3×3 k-mesh): 10 s on 4 vCPUs (AMD EPYC).", "Our DFT code, HSE06 single point with band energies (40 atoms, 2×2×2 k-mesh, bands at 2 k-points): 2.6 min on 16 vCPUs (AMD EPYC).", "Our DFT code, r²SCAN single point with band energies (40 atoms, 32 k-points, bands at 4 k-points): 18 s on 4 vCPUs (AMD EPYC).", "Our DFT code, r²SCAN DFPT Γ-point phonons, permittivity and Born charges with their ground state (40 atoms, 3×3×3 k-mesh): 9.3 min on 16 vCPUs (AMD EPYC).", "pydefect, finite-size charge corrections, 64 runs: 2 to 5 s each on 4 vCPUs, summing to 2.8 min.", "Its runs, timed or not, include those on the perfect crystal, and the semilocal search for the defect's structures."]}}